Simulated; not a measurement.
{"material": "amorphous Dy₂O₃ on 4H-SiC", "family": "amorphous insulators on GaN and silicon carbide", "design": {"channel": "4H-SiC", "host": "Dy", "guest": null, "share": 0.3, "nitrogen": 0}, "what": "one periodic stack of partly crystallised Dy₂O₃ and 4H-SiC(0001), with two interfaces", "formula": "Dy36C120H24O66Si120", "method": "Quenched from the melt with the learned potential PET-MAD, and partly relaxed in r²SCAN (our DFT code) with the channel's inner planes held. The barriers use this stack's line-up, HSE06 edges for the channel, and dielectric-dependent PBE0 edges for the vibrating glass. The channel is two mirrored halves, whose backs are capped with hydrogen and face each other across a gap.", "check_against_measurements": {"summary": "Barriers for holes were compared with 18 photoemission values from three groups, mostly of simple oxides on GaN. A change of insulator within one group's values was 0.63 eV off, against 1.03 eV for predicting no change, but among the metal oxides alone it was hardly better than predicting no change. Barriers for electrons failed the same check (1.6 eV off, no better than no change), and oxynitrides, the interface's own dipole and the other properties are unchecked.", "properties": {"barrier for holes": {"bar": "missed, with an error in a change of 0.63 eV, where 0.5 was allowed and predicting no change gives 1.03", "least_change_taken_as_resolved": "0.65 eV"}}, "failed": {"barrier for electrons": "an error in a change of 1.63 eV, against a bar of 0.50 and 1.60 for predicting no change"}}, "known_limit": "Against 12 measured cases on GaN and SiC, ten of this method's conduction edges were within about 0.8 eV, as often high as low. MgO's was about 3 eV too low, and that of an oxide of Al and Ti 1.5 eV too high. So a change in the barrier for electrons between insulators was no better than predicting none. Where our DFT code holds a lanthanide's 4f shell in the core, it uses pslibrary's PAW files with an added f projector. That projector was set by agreement with VASP, so a repeat in VASP isn't wholly independent.", "caveats": ["The learned potential treated Dy as Y. DFT has Dy with its 4f shell in the core, so the edges leave out any 4f levels.", "By our own rule, a cell is partly crystallised if its cations' strongest Bragg peak is over half a perfect crystal's. Glassy ones have 0.15 to 0.4 of it, and some lie between.", "The hybrid's gaps of these glasses can miss those of real films by about 2 eV either way. Silica's is 9.9 eV against a measured 8.9 (Afanas'ev and Stesmans, 2000), and MgO's barriers on GaN are 2.3 eV for holes and 0.1 for electrons, against a measured 1.2 and 2.8 (Supardan and colleagues, 2019)."], "caution": "Some of these results are doubtful; see the notes after them.", "quench_ps": 13.8, "partly_crystallised": true, "strongest_bragg_peak_of_the_cations": 0.54, "barriers_ev": {"electrons": -0.764, "holes": 3.037}, "r2scan_gap_at_one_k_point_ev": 1.784, "largest_force_left_ev_angstrom": 0.103, "structure_from_learned_potential": {"lattice_angstrom": [[9.228, 5.328, 0.0], [-9.228, 5.328, 0.0], [0.0, 0.0, 45.218]], "sites_fractional": [["Si", 0.0008, 0.4989, 0.6063], ["Si", 0.1702, 0.8352, 0.6053], ["Si", 0.0029, 0.9952, 0.6059], ["Si", 0.1693, 0.3354, 0.6077], ["Si", 0.3375, 0.6702, 0.6062], ["Si", 0.3339, 0.1666, 0.6067], ["Si", 0.5023, 0.5037, 0.6073], ["Si", 0.6736, 0.8356, 0.6044], ["Si", 0.5067, 0.0018, 0.6063], ["Si", 0.6688, 0.3347, 0.607], ["Si", 0.8364, 0.6659, 0.6046], ["Si", 0.8382, 0.1659, 0.6064], ["C", 0.1685, 0.6666, 0.5926], ["C", 0.338, 0.002, 0.5922], ["C", 0.168, 0.1673, 0.5929], ["C", 0.3357, 0.5018, 0.5929], ["C", 0.5041, 0.8345, 0.5919], ["C", 0.5015, 0.3352, 0.5934], ["C", 0.6685, 0.6659, 0.5917], ["C", 0.8389, 0.0018, 0.5915], ["C", 0.6717, 0.1694, 0.5928], ["C", 0.8346, 0.4982, 0.5918], ["C", 0.0029, 0.8315, 0.591], ["C", 0.0029, 0.3337, 0.5926], ["Si", 0.1667, 0.6664, 0.5506], ["Si", 0.3342, 0.0006, 0.5506], ["Si", 0.1667, 0.1669, 0.5509], ["Si", 0.3337, 0.5001, 0.5508], ["Si", 0.5003, 0.8334, 0.5503], ["Si", 0.5001, 0.3338, 0.551], ["Si", 0.6665, 0.666, 0.5502], ["Si", 0.8345, 0.0007, 0.5502], ["Si", 0.6676, 0.1674, 0.5508], ["Si", 0.8334, 0.4992, 0.5503], ["Si", 0.0005, 0.8331, 0.5499], ["Si", 0.0005, 0.3333, 0.5508], ["C", 0.1667, 0.5, 0.5366], ["C", 0.3333, 0.8333, 0.5366], ["C", 0.1667, 1.0, 0.5366], ["C", 0.3333, 0.3333, 0.5366], ["C", 0.5, 0.6667, 0.5366], ["C", 0.5, 0.1667, 0.5366], ["C", 0.6667, 0.5, 0.5366], ["C", 0.8333, 0.8333, 0.5366], ["C", 0.6667, 1.0, 0.5366], ["C", 0.8333, 0.3333, 0.5366], ["C", 0.0, 0.6667, 0.5366], ["C", 0.0, 0.1667, 0.5366], ["Si", 0.1667, 0.5, 0.4947], ["Si", 0.3333, 0.8333, 0.4947], ["Si", 0.1667, 1.0, 0.4947], ["Si", 0.3333, 0.3333, 0.4947], ["Si", 0.5, 0.6667, 0.4947], ["Si", 0.5, 0.1667, 0.4947], ["Si", 0.6667, 0.5, 0.4947], ["Si", 0.8333, 0.8333, 0.4947], ["Si", 0.6667, 1.0, 0.4947], ["Si", 0.8333, 0.3333, 0.4947], ["Si", 0.0, 0.6667, 0.4947], ["Si", 0.0, 0.1667, 0.4947], ["C", 0.1667, 0.6667, 0.4807], ["C", 0.3333, 0.0, 0.4807], ["C", 0.1667, 0.1667, 0.4807], ["C", 0.3333, 0.5, 0.4807], ["C", 0.5, 0.8333, 0.4807], ["C", 0.5, 0.3333, 0.4807], ["C", 0.6667, 0.6667, 0.4807], ["C", 0.8333, 0.0, 0.4807], ["C", 0.6667, 0.1667, 0.4807], ["C", 0.8333, 0.5, 0.4807], ["C", 0.0, 0.8333, 0.4807], ["C", 0.0, 0.3333, 0.4807], ["Si", 0.1667, 0.6667, 0.439], ["Si", 0.3333, 0.0, 0.439], ["Si", 0.1667, 0.1667, 0.439], ["Si", 0.3333, 0.5, 0.439], ["Si", 0.5, 0.8333, 0.439], ["Si", 0.5, 0.3333, 0.439], ["Si", 0.6667, 0.6667, 0.439], ["Si", 0.8333, 0.0, 0.439], ["Si", 0.6667, 0.1667, 0.439], ["Si", 0.8333, 0.5, 0.439], ["Si", 0.0, 0.8333, 0.439], ["Si", 0.0, 0.3333, 0.439], ["C", 1.0, 0.5, 0.4252], ["C", 0.1667, 0.8333, 0.4252], ["C", 0.0, 0.0, 0.4252], ["C", 0.1667, 0.3333, 0.4252], ["C", 0.3333, 0.6667, 0.4252], ["C", 0.3333, 0.1667, 0.4252], ["C", 0.5, 0.5, 0.4252], ["C", 0.6667, 0.8333, 0.4252], ["C", 0.5, 1.0, 0.4252], ["C", 0.6667, 0.3333, 0.4252], ["C", 0.8333, 0.6667, 0.4252], ["C", 0.8333, 0.1667, 0.4252], ["Si", 1.0, 0.5, 0.3833], ["Si", 0.1667, 0.8333, 0.3833], ["Si", 0.0, 0.0, 0.3833], ["Si", 0.1667, 0.3333, 0.3833], ["Si", 0.3333, 0.6667, 0.3833], ["Si", 0.3333, 0.1667, 0.3833], ["Si", 0.5, 0.5, 0.3833], ["Si", 0.6667, 0.8333, 0.3833], ["Si", 0.5, 1.0, 0.3833], ["Si", 0.6667, 0.3333, 0.3833], ["Si", 0.8333, 0.6667, 0.3833], ["Si", 0.8333, 0.1667, 0.3833], ["C", 0.1667, 0.6667, 0.3694], ["C", 0.3333, 0.0, 0.3694], ["C", 0.1667, 0.1667, 0.3694], ["C", 0.3333, 0.5, 0.3694], ["C", 0.5, 0.8333, 0.3694], ["C", 0.5, 0.3333, 0.3694], ["C", 0.6667, 0.6667, 0.3694], ["C", 0.8333, 0.0, 0.3694], ["C", 0.6667, 0.1667, 0.3694], ["C", 0.8333, 0.5, 0.3694], ["C", 0.0, 0.8333, 0.3694], ["C", 0.0, 0.3333, 0.3694], ["H", 0.1667, 0.6667, 0.3457], ["H", 0.3333, 0.0, 0.3457], ["H", 0.1667, 0.1667, 0.3457], ["H", 0.3333, 0.5, 0.3457], ["H", 0.5, 0.8333, 0.3457], ["H", 0.5, 0.3333, 0.3457], ["H", 0.6667, 0.6667, 0.3457], ["H", 0.8333, 0.0, 0.3457], ["H", 0.6667, 0.1667, 0.3457], ["H", 0.8333, 0.5, 0.3457], ["H", 0.0, 0.8333, 0.3457], ["H", 0.0, 0.3333, 0.3457], ["Si", 0.9899, 0.4922, 0.0003], ["Si", 0.1625, 0.8328, 0.9994], ["Si", 0.0021, 0.0016, 0.0002], ["Si", 0.1612, 0.3332, 0.9997], ["Si", 0.326, 0.6634, 0.9996], ["Si", 0.3308, 0.1699, 0.0], ["Si", 0.4947, 0.4966, 0.9999], ["Si", 0.6604, 0.8283, 0.0005], ["Si", 0.4986, 0.0008, 0.9978], ["Si", 0.6664, 0.3336, 0.9995], ["Si", 0.8299, 0.6676, 0.9998], ["Si", 0.8324, 0.1618, 0.9989], ["C", 0.1605, 0.664, 0.0132], ["C", 0.3317, 0.0002, 0.0126], ["C", 0.1654, 0.1688, 0.0144], ["C", 0.33, 0.4998, 0.0136], ["C", 0.4947, 0.8326, 0.0128], ["C", 0.4992, 0.3329, 0.0139], ["C", 0.6619, 0.6636, 0.0141], ["C", 0.8302, 0.9955, 0.0136], ["C", 0.6651, 0.165, 0.0127], ["C", 0.829, 0.5005, 0.0141], ["C", 0.9981, 0.8326, 0.0138], ["C", 0.9949, 0.3293, 0.0142], ["Si", 0.1655, 0.6662, 0.0553], ["Si", 0.3334, 0.0002, 0.055], ["Si", 0.1665, 0.1672, 0.0557], ["Si", 0.3328, 0.5, 0.0555], ["Si", 0.4991, 0.8336, 0.0552], ["Si", 0.5001, 0.3334, 0.0555], ["Si", 0.6659, 0.666, 0.0557], ["Si", 0.833, 0.9994, 0.0554], ["Si", 0.6663, 0.1663, 0.055], ["Si", 0.8324, 0.5001, 0.0556], ["Si", 0.9997, 0.833, 0.0555], ["Si", 0.9989, 0.3323, 0.0556], ["C", 0.1667, 0.5, 0.0695], ["C", 0.3333, 0.8333, 0.0695], ["C", 0.1667, 1.0, 0.0695], ["C", 0.3333, 0.3333, 0.0695], ["C", 0.5, 0.6667, 0.0695], ["C", 0.5, 0.1667, 0.0695], ["C", 0.6667, 0.5, 0.0695], ["C", 0.8333, 0.8333, 0.0695], ["C", 0.6667, 1.0, 0.0695], ["C", 0.8333, 0.3333, 0.0695], ["C", 0.0, 0.6667, 0.0695], ["C", 0.0, 0.1667, 0.0695], ["Si", 0.1667, 0.5, 0.1114], ["Si", 0.3333, 0.8333, 0.1114], ["Si", 0.1667, 1.0, 0.1114], ["Si", 0.3333, 0.3333, 0.1114], ["Si", 0.5, 0.6667, 0.1114], ["Si", 0.5, 0.1667, 0.1114], ["Si", 0.6667, 0.5, 0.1114], ["Si", 0.8333, 0.8333, 0.1114], ["Si", 0.6667, 1.0, 0.1114], ["Si", 0.8333, 0.3333, 0.1114], ["Si", 0.0, 0.6667, 0.1114], ["Si", 0.0, 0.1667, 0.1114], ["C", 0.1667, 0.6667, 0.1253], ["C", 0.3333, 0.0, 0.1253], ["C", 0.1667, 0.1667, 0.1253], ["C", 0.3333, 0.5, 0.1253], ["C", 0.5, 0.8333, 0.1253], ["C", 0.5, 0.3333, 0.1253], ["C", 0.6667, 0.6667, 0.1253], ["C", 0.8333, 0.0, 0.1253], ["C", 0.6667, 0.1667, 0.1253], ["C", 0.8333, 0.5, 0.1253], ["C", 0.0, 0.8333, 0.1253], ["C", 0.0, 0.3333, 0.1253], ["Si", 0.1667, 0.6667, 0.1671], ["Si", 0.3333, 0.0, 0.1671], ["Si", 0.1667, 0.1667, 0.1671], ["Si", 0.3333, 0.5, 0.1671], ["Si", 0.5, 0.8333, 0.1671], ["Si", 0.5, 0.3333, 0.1671], ["Si", 0.6667, 0.6667, 0.1671], ["Si", 0.8333, 0.0, 0.1671], ["Si", 0.6667, 0.1667, 0.1671], ["Si", 0.8333, 0.5, 0.1671], ["Si", 0.0, 0.8333, 0.1671], ["Si", 0.0, 0.3333, 0.1671], ["C", 1.0, 0.5, 0.1809], ["C", 0.1667, 0.8333, 0.1809], ["C", 0.0, 0.0, 0.1809], ["C", 0.1667, 0.3333, 0.1809], ["C", 0.3333, 0.6667, 0.1809], ["C", 0.3333, 0.1667, 0.1809], ["C", 0.5, 0.5, 0.1809], ["C", 0.6667, 0.8333, 0.1809], ["C", 0.5, 1.0, 0.1809], ["C", 0.6667, 0.3333, 0.1809], ["C", 0.8333, 0.6667, 0.1809], ["C", 0.8333, 0.1667, 0.1809], ["Si", 1.0, 0.5, 0.2227], ["Si", 0.1667, 0.8333, 0.2227], ["Si", 0.0, 0.0, 0.2227], ["Si", 0.1667, 0.3333, 0.2227], ["Si", 0.3333, 0.6667, 0.2227], ["Si", 0.3333, 0.1667, 0.2227], ["Si", 0.5, 0.5, 0.2227], ["Si", 0.6667, 0.8333, 0.2227], ["Si", 0.5, 1.0, 0.2227], ["Si", 0.6667, 0.3333, 0.2227], ["Si", 0.8333, 0.6667, 0.2227], ["Si", 0.8333, 0.1667, 0.2227], ["C", 0.1667, 0.6667, 0.2367], ["C", 0.3333, 0.0, 0.2367], ["C", 0.1667, 0.1667, 0.2367], ["C", 0.3333, 0.5, 0.2367], ["C", 0.5, 0.8333, 0.2367], ["C", 0.5, 0.3333, 0.2367], ["C", 0.6667, 0.6667, 0.2367], ["C", 0.8333, 0.0, 0.2367], ["C", 0.6667, 0.1667, 0.2367], ["C", 0.8333, 0.5, 0.2367], ["C", 0.0, 0.8333, 0.2367], ["C", 0.0, 0.3333, 0.2367], ["H", 0.1667, 0.6667, 0.2603], ["H", 0.3333, 0.0, 0.2603], ["H", 0.1667, 0.1667, 0.2603], ["H", 0.3333, 0.5, 0.2603], ["H", 0.5, 0.8333, 0.2603], ["H", 0.5, 0.3333, 0.2603], ["H", 0.6667, 0.6667, 0.2603], ["H", 0.8333, 0.0, 0.2603], ["H", 0.6667, 0.1667, 0.2603], ["H", 0.8333, 0.5, 0.2603], ["H", 0.0, 0.8333, 0.2603], ["H", 0.0, 0.3333, 0.2603], ["Dy", 0.9946, 0.363, 0.8692], ["O", 0.6482, 0.9278, 0.6963], ["O", 0.254, 0.8358, 0.7963], ["Dy", 0.1844, 0.7523, 0.8649], ["Dy", 0.5267, 0.7253, 0.6725], ["Dy", 0.2733, 0.2752, 0.6782], ["Dy", 0.1666, 0.5452, 0.804], ["O", 0.1736, 0.8411, 0.6414], ["O", 0.4998, 0.0047, 0.9603], ["O", 0.1025, 0.0759, 0.7969], ["O", 0.9089, 0.1022, 0.8515], ["O", 0.1428, 0.3383, 0.8228], ["O", 0.3607, 0.2793, 0.8496], ["O", 0.31, 0.8199, 0.9078], ["O", 0.0437, 0.8446, 0.7501], ["O", 0.6748, 0.3388, 0.9631], ["Dy", 0.8207, 0.3083, 0.6739], ["Dy", 0.6793, 0.9901, 0.8637], ["O", 0.9741, 0.4801, 0.9647], ["O", 0.3148, 0.662, 0.9629], ["O", 0.4613, 0.9853, 0.7503], ["Dy", 0.4801, 0.7589, 0.9291], ["O", 0.8206, 0.6736, 0.9634], ["Dy", 0.5462, 0.2665, 0.7391], ["O", 0.9129, 0.1302, 0.753], ["Dy", 0.6196, 0.7399, 0.8008], ["Dy", 0.1676, 0.5549, 0.6763], ["O", 0.8748, 0.544, 0.6951], ["Dy", 0.9991, 0.7702, 0.6746], ["O", 0.673, 0.3432, 0.6437], ["Dy", 0.8618, 0.9973, 0.6727], ["O", 0.0104, 0.6154, 0.8238], ["O", 0.4457, 0.5488, 0.9076], ["O", 0.6175, 0.741, 0.7512], ["Dy", 0.0906, 0.0826, 0.7441], ["O", 0.6695, 0.9762, 0.7989], ["Dy", 0.9334, 0.1553, 0.8031], ["O", 0.3298, 0.1633, 0.643], ["O", 0.2688, 0.621, 0.8481], ["Dy", 0.7851, 0.663, 0.7394], ["O", 0.5171, 0.2431, 0.7918], ["O", 0.6481, 0.8141, 0.9639], ["Dy", 0.1288, 0.1217, 0.8641], ["O", 0.6779, 0.9465, 0.9101], ["Dy", 0.67, 0.992, 0.7406], ["Dy", 0.8048, 0.695, 0.8604], ["Dy", 0.6739, 0.5133, 0.6735], ["O", 0.9973, 0.4918, 0.6426], ["O", 0.9989, 0.9727, 0.6414], ["Dy", 0.6537, 0.5008, 0.9348], ["O", 0.8374, 0.6587, 0.6405], ["O", 0.3292, 0.1791, 0.9639], ["O", 0.5146, 0.0046, 0.6421], ["O", 0.2969, 0.2884, 0.7514], ["Dy", 0.8385, 0.884, 0.9367], ["O", 0.8024, 0.6942, 0.7987], ["O", 0.4994, 0.0308, 0.8489], ["O", 0.763, 0.2288, 0.8828], ["O", 0.8425, 0.1602, 0.643], ["Dy", 0.7906, 0.4643, 0.805], ["O", 0.213, 0.7828, 0.6966], ["Dy", 0.5533, 0.2488, 0.8662], ["O", 0.6969, 0.4655, 0.849], ["Dy", 0.3233, 0.2924, 0.8011], ["Dy", 0.1213, 0.64, 0.9373], ["O", 0.0127, 0.3632, 0.6996], ["O", 0.1641, 0.8346, 0.9626], ["Dy", 0.375, 0.5033, 0.8624], ["Dy", 0.0478, 0.8386, 0.803], ["O", 0.7857, 0.4679, 0.757], ["O", 0.5757, 0.4811, 0.7209], ["O", 0.3443, 0.6784, 0.6426], ["Dy", 0.3599, 0.0002, 0.6707], ["Dy", 0.3168, 0.0197, 0.933], ["O", 0.5082, 0.5154, 0.6442], ["O", 0.7962, 0.7599, 0.6935], ["O", 0.4103, 0.5348, 0.7955], ["O", 0.0384, 0.5659, 0.8915], ["O", 0.1937, 0.0926, 0.9065], ["Dy", 0.2813, 0.319, 0.9314], ["O", 0.8299, 0.1495, 0.963], ["O", 0.6288, 0.7457, 0.8498], ["O", 0.0777, 0.0866, 0.697], ["Dy", 0.2349, 0.8015, 0.7451], ["O", 0.1765, 0.3444, 0.6438], ["O", 0.7856, 0.7003, 0.9062], ["Dy", 0.4776, 0.0184, 0.8005], ["O", 0.3471, 0.5302, 0.6965], ["O", 0.1878, 0.575, 0.7538], ["Dy", 0.93, 0.3748, 0.7428], ["O", 0.4023, 0.1768, 0.7011], ["O", 0.1594, 0.3387, 0.964], ["Dy", 0.6937, 0.1745, 0.933], ["O", 0.0476, 0.8736, 0.8522], ["O", 0.9225, 0.3545, 0.7941], ["O", 0.5249, 0.2472, 0.9126], ["O", 0.165, 0.3337, 0.887], ["O", 0.4878, 0.4866, 0.9634], ["Dy", 0.401, 0.5263, 0.7427], ["O", 0.7183, 0.221, 0.7213], ["O", 0.6874, 0.8408, 0.6402], ["O", 0.0114, 0.0036, 0.9645]]}, "structure_after_r2scan": {"lattice_angstrom": [[9.228, 5.328, 0.0], [-9.228, 5.328, 0.0], [0.0, 0.0, 45.218]], "sites_fractional": [["Si", 0.9998, 0.4997, 0.6066], ["Si", 0.1704, 0.835, 0.6055], ["Si", 0.0022, 0.9939, 0.6059], ["Si", 0.166, 0.3349, 0.6068], ["Si", 0.334, 0.6663, 0.605], ["Si", 0.3323, 0.1678, 0.6057], ["Si", 0.4986, 0.4989, 0.6066], ["Si", 0.6736, 0.8334, 0.6058], ["Si", 0.5032, 0.9975, 0.6068], ["Si", 0.6679, 0.3327, 0.6067], ["Si", 0.8313, 0.663, 0.6052], ["Si", 0.8373, 0.1657, 0.6069], ["C", 0.1669, 0.6663, 0.5923], ["C", 0.3376, 0.002, 0.5926], ["C", 0.1656, 0.1664, 0.5926], ["C", 0.3335, 0.4992, 0.5922], ["C", 0.5038, 0.833, 0.5925], ["C", 0.5012, 0.3333, 0.5928], ["C", 0.6658, 0.6645, 0.5921], ["C", 0.8375, 0.0003, 0.5923], ["C", 0.6687, 0.1655, 0.5935], ["C", 0.8333, 0.4978, 0.5922], ["C", 0.0007, 0.8289, 0.5917], ["C", 0.0002, 0.3337, 0.5926], ["Si", 0.166, 0.6662, 0.5504], ["Si", 0.3344, 0.0006, 0.5505], ["Si", 0.1661, 0.1668, 0.5507], ["Si", 0.3333, 0.4995, 0.5505], ["Si", 0.5009, 0.8335, 0.5505], ["Si", 0.5004, 0.3335, 0.5507], ["Si", 0.6661, 0.666, 0.5504], ["Si", 0.8343, 0.0003, 0.5505], ["Si", 0.6669, 0.1664, 0.5509], ["Si", 0.8334, 0.4994, 0.5505], ["Si", 1.0, 0.8323, 0.5502], ["Si", 1.0, 0.3333, 0.5507], ["C", 0.1667, 0.5, 0.5366], ["C", 0.3333, 0.8333, 0.5366], ["C", 0.1667, 1.0, 0.5366], ["C", 0.3333, 0.3333, 0.5366], ["C", 0.5, 0.6667, 0.5366], ["C", 0.5, 0.1667, 0.5366], ["C", 0.6667, 0.5, 0.5366], ["C", 0.8333, 0.8333, 0.5366], ["C", 0.6667, 1.0, 0.5366], ["C", 0.8333, 0.3333, 0.5366], ["C", 0.0, 0.6667, 0.5366], ["C", 0.0, 0.1667, 0.5366], ["Si", 0.1667, 0.5, 0.4947], ["Si", 0.3333, 0.8333, 0.4947], ["Si", 0.1667, 1.0, 0.4947], ["Si", 0.3333, 0.3333, 0.4947], ["Si", 0.5, 0.6667, 0.4947], ["Si", 0.5, 0.1667, 0.4947], ["Si", 0.6667, 0.5, 0.4947], ["Si", 0.8333, 0.8333, 0.4947], ["Si", 0.6667, 1.0, 0.4947], ["Si", 0.8333, 0.3333, 0.4947], ["Si", 0.0, 0.6667, 0.4947], ["Si", 0.0, 0.1667, 0.4947], ["C", 0.1667, 0.6667, 0.4807], ["C", 0.3333, 0.0, 0.4807], ["C", 0.1667, 0.1667, 0.4807], ["C", 0.3333, 0.5, 0.4807], ["C", 0.5, 0.8333, 0.4807], ["C", 0.5, 0.3333, 0.4807], ["C", 0.6667, 0.6667, 0.4807], ["C", 0.8333, 0.0, 0.4807], ["C", 0.6667, 0.1667, 0.4807], ["C", 0.8333, 0.5, 0.4807], ["C", 0.0, 0.8333, 0.4807], ["C", 0.0, 0.3333, 0.4807], ["Si", 0.1667, 0.6667, 0.439], ["Si", 0.3333, 0.0, 0.439], ["Si", 0.1667, 0.1667, 0.439], ["Si", 0.3333, 0.5, 0.439], ["Si", 0.5, 0.8333, 0.439], ["Si", 0.5, 0.3333, 0.439], ["Si", 0.6667, 0.6667, 0.439], ["Si", 0.8333, 0.0, 0.439], ["Si", 0.6667, 0.1667, 0.439], ["Si", 0.8333, 0.5, 0.439], ["Si", 0.0, 0.8333, 0.439], ["Si", 0.0, 0.3333, 0.439], ["C", 1.0, 0.5, 0.4252], ["C", 0.1667, 0.8333, 0.4252], ["C", 0.0, 0.0, 0.4252], ["C", 0.1667, 0.3333, 0.4252], ["C", 0.3333, 0.6667, 0.4252], ["C", 0.3333, 0.1667, 0.4252], ["C", 0.5, 0.5, 0.4252], ["C", 0.6667, 0.8333, 0.4252], ["C", 0.5, 1.0, 0.4252], ["C", 0.6667, 0.3333, 0.4252], ["C", 0.8333, 0.6667, 0.4252], ["C", 0.8333, 0.1667, 0.4252], ["Si", 1.0, 0.5, 0.3833], ["Si", 0.1667, 0.8333, 0.3833], ["Si", 0.0, 0.0, 0.3833], ["Si", 0.1667, 0.3333, 0.3833], ["Si", 0.3333, 0.6667, 0.3833], ["Si", 0.3333, 0.1667, 0.3833], ["Si", 0.5, 0.5, 0.3833], ["Si", 0.6667, 0.8333, 0.3833], ["Si", 0.5, 1.0, 0.3833], ["Si", 0.6667, 0.3333, 0.3833], ["Si", 0.8333, 0.6667, 0.3833], ["Si", 0.8333, 0.1667, 0.3833], ["C", 0.1667, 0.6667, 0.3694], ["C", 0.3333, 0.0, 0.3694], ["C", 0.1667, 0.1667, 0.3694], ["C", 0.3333, 0.5, 0.3694], ["C", 0.5, 0.8333, 0.3694], ["C", 0.5, 0.3333, 0.3694], ["C", 0.6667, 0.6667, 0.3694], ["C", 0.8333, 0.0, 0.3694], ["C", 0.6667, 0.1667, 0.3694], ["C", 0.8333, 0.5, 0.3694], ["C", 0.0, 0.8333, 0.3694], ["C", 0.0, 0.3333, 0.3694], ["H", 0.1667, 0.6667, 0.3457], ["H", 0.3333, 0.0, 0.3457], ["H", 0.1667, 0.1667, 0.3457], ["H", 0.3333, 0.5, 0.3457], ["H", 0.5, 0.8333, 0.3457], ["H", 0.5, 0.3333, 0.3457], ["H", 0.6667, 0.6667, 0.3457], ["H", 0.8333, 0.0, 0.3457], ["H", 0.6667, 0.1667, 0.3457], ["H", 0.8333, 0.5, 0.3457], ["H", 0.0, 0.8333, 0.3457], ["H", 0.0, 0.3333, 0.3457], ["Si", 0.9914, 0.4942, 0.0001], ["Si", 0.1635, 0.834, 0.9996], ["Si", 0.0032, 0.0025, 0.0003], ["Si", 0.1624, 0.3342, 0.9997], ["Si", 0.3279, 0.6646, 0.9996], ["Si", 0.3317, 0.1716, 0.0005], ["Si", 0.4964, 0.4978, 0.0001], ["Si", 0.6618, 0.8297, 0.0006], ["Si", 0.4998, 0.0023, 0.9981], ["Si", 0.6676, 0.335, 0.0001], ["Si", 0.8312, 0.6691, 0.0003], ["Si", 0.8338, 0.1635, 0.9994], ["C", 0.1621, 0.6653, 0.013], ["C", 0.3325, 0.0015, 0.0125], ["C", 0.1659, 0.1696, 0.0144], ["C", 0.3312, 0.5006, 0.0135], ["C", 0.496, 0.8338, 0.0127], ["C", 0.5002, 0.3339, 0.0141], ["C", 0.6627, 0.6649, 0.0141], ["C", 0.8314, 0.9967, 0.0136], ["C", 0.6661, 0.1661, 0.0129], ["C", 0.8307, 0.5018, 0.0142], ["C", 0.9994, 0.8338, 0.014], ["C", 0.9964, 0.3314, 0.0141], ["Si", 0.1656, 0.6662, 0.0553], ["Si", 0.3334, 0.0002, 0.0551], ["Si", 0.1664, 0.1673, 0.0557], ["Si", 0.333, 0.5001, 0.0554], ["Si", 0.4992, 0.8336, 0.0552], ["Si", 0.5002, 0.3336, 0.0557], ["Si", 0.6659, 0.666, 0.0557], ["Si", 0.8331, 0.9994, 0.0554], ["Si", 0.6664, 0.1663, 0.0552], ["Si", 0.8328, 0.5004, 0.0557], ["Si", 0.9999, 0.8331, 0.0556], ["Si", 0.9993, 0.3327, 0.0555], ["C", 0.1667, 0.5, 0.0695], ["C", 0.3333, 0.8333, 0.0695], ["C", 0.1667, 1.0, 0.0695], ["C", 0.3333, 0.3333, 0.0695], ["C", 0.5, 0.6667, 0.0695], ["C", 0.5, 0.1667, 0.0695], ["C", 0.6667, 0.5, 0.0695], ["C", 0.8333, 0.8333, 0.0695], ["C", 0.6667, 1.0, 0.0695], ["C", 0.8333, 0.3333, 0.0695], ["C", 0.0, 0.6667, 0.0695], ["C", 0.0, 0.1667, 0.0695], ["Si", 0.1667, 0.5, 0.1114], ["Si", 0.3333, 0.8333, 0.1114], ["Si", 0.1667, 1.0, 0.1114], ["Si", 0.3333, 0.3333, 0.1114], ["Si", 0.5, 0.6667, 0.1114], ["Si", 0.5, 0.1667, 0.1114], ["Si", 0.6667, 0.5, 0.1114], ["Si", 0.8333, 0.8333, 0.1114], ["Si", 0.6667, 1.0, 0.1114], ["Si", 0.8333, 0.3333, 0.1114], ["Si", 0.0, 0.6667, 0.1114], ["Si", 0.0, 0.1667, 0.1114], ["C", 0.1667, 0.6667, 0.1253], ["C", 0.3333, 0.0, 0.1253], ["C", 0.1667, 0.1667, 0.1253], ["C", 0.3333, 0.5, 0.1253], ["C", 0.5, 0.8333, 0.1253], ["C", 0.5, 0.3333, 0.1253], ["C", 0.6667, 0.6667, 0.1253], ["C", 0.8333, 0.0, 0.1253], ["C", 0.6667, 0.1667, 0.1253], ["C", 0.8333, 0.5, 0.1253], ["C", 0.0, 0.8333, 0.1253], ["C", 0.0, 0.3333, 0.1253], ["Si", 0.1667, 0.6667, 0.1671], ["Si", 0.3333, 0.0, 0.1671], ["Si", 0.1667, 0.1667, 0.1671], ["Si", 0.3333, 0.5, 0.1671], ["Si", 0.5, 0.8333, 0.1671], ["Si", 0.5, 0.3333, 0.1671], ["Si", 0.6667, 0.6667, 0.1671], ["Si", 0.8333, 0.0, 0.1671], ["Si", 0.6667, 0.1667, 0.1671], ["Si", 0.8333, 0.5, 0.1671], ["Si", 0.0, 0.8333, 0.1671], ["Si", 0.0, 0.3333, 0.1671], ["C", 1.0, 0.5, 0.1809], ["C", 0.1667, 0.8333, 0.1809], ["C", 0.0, 0.0, 0.1809], ["C", 0.1667, 0.3333, 0.1809], ["C", 0.3333, 0.6667, 0.1809], ["C", 0.3333, 0.1667, 0.1809], ["C", 0.5, 0.5, 0.1809], ["C", 0.6667, 0.8333, 0.1809], ["C", 0.5, 1.0, 0.1809], ["C", 0.6667, 0.3333, 0.1809], ["C", 0.8333, 0.6667, 0.1809], ["C", 0.8333, 0.1667, 0.1809], ["Si", 1.0, 0.5, 0.2227], ["Si", 0.1667, 0.8333, 0.2227], ["Si", 0.0, 0.0, 0.2227], ["Si", 0.1667, 0.3333, 0.2227], ["Si", 0.3333, 0.6667, 0.2227], ["Si", 0.3333, 0.1667, 0.2227], ["Si", 0.5, 0.5, 0.2227], ["Si", 0.6667, 0.8333, 0.2227], ["Si", 0.5, 1.0, 0.2227], ["Si", 0.6667, 0.3333, 0.2227], ["Si", 0.8333, 0.6667, 0.2227], ["Si", 0.8333, 0.1667, 0.2227], ["C", 0.1667, 0.6667, 0.2367], ["C", 0.3333, 0.0, 0.2367], ["C", 0.1667, 0.1667, 0.2367], ["C", 0.3333, 0.5, 0.2367], ["C", 0.5, 0.8333, 0.2367], ["C", 0.5, 0.3333, 0.2367], ["C", 0.6667, 0.6667, 0.2367], ["C", 0.8333, 0.0, 0.2367], ["C", 0.6667, 0.1667, 0.2367], ["C", 0.8333, 0.5, 0.2367], ["C", 0.0, 0.8333, 0.2367], ["C", 0.0, 0.3333, 0.2367], ["H", 0.1667, 0.6667, 0.2603], ["H", 0.3333, 0.0, 0.2603], ["H", 0.1667, 0.1667, 0.2603], ["H", 0.3333, 0.5, 0.2603], ["H", 0.5, 0.8333, 0.2603], ["H", 0.5, 0.3333, 0.2603], ["H", 0.6667, 0.6667, 0.2603], ["H", 0.8333, 0.0, 0.2603], ["H", 0.6667, 0.1667, 0.2603], ["H", 0.8333, 0.5, 0.2603], ["H", 0.0, 0.8333, 0.2603], ["H", 0.0, 0.3333, 0.2603], ["Dy", 0.0011, 0.3712, 0.87], ["O", 0.6882, 0.9767, 0.6963], ["O", 0.278, 0.8576, 0.7974], ["Dy", 0.2024, 0.769, 0.8653], ["Dy", 0.5212, 0.8008, 0.6701], ["Dy", 0.3019, 0.3208, 0.6745], ["Dy", 0.185, 0.567, 0.8047], ["O", 0.1817, 0.8478, 0.6417], ["O", 0.5027, 0.0083, 0.9604], ["O", 0.1256, 0.0999, 0.7984], ["O", 0.9271, 0.1272, 0.8523], ["O", 0.1662, 0.3628, 0.8235], ["O", 0.3757, 0.2947, 0.8499], ["O", 0.3201, 0.8321, 0.9082], ["O", 0.08, 0.8747, 0.7527], ["O", 0.6768, 0.3406, 0.9636], ["Dy", 0.826, 0.313, 0.6747], ["Dy", 0.6951, 0.0064, 0.8639], ["O", 0.9777, 0.4855, 0.9643], ["O", 0.3188, 0.6654, 0.9627], ["O", 0.4806, 0.0011, 0.7505], ["Dy", 0.4862, 0.7711, 0.9292], ["O", 0.8227, 0.6772, 0.9639], ["Dy", 0.58, 0.306, 0.7395], ["O", 0.9395, 0.1562, 0.7537], ["Dy", 0.6425, 0.7625, 0.8011], ["Dy", 0.1751, 0.5736, 0.6762], ["O", 0.8694, 0.5537, 0.6949], ["Dy", 0.9955, 0.7684, 0.6719], ["O", 0.6737, 0.337, 0.6436], ["Dy", 0.9005, 0.0282, 0.6746], ["O", 0.0307, 0.6375, 0.8236], ["O", 0.4539, 0.5638, 0.9076], ["O", 0.6408, 0.7723, 0.7517], ["Dy", 0.1129, 0.1039, 0.7429], ["O", 0.6922, 0.0005, 0.7995], ["Dy", 0.9565, 0.1766, 0.8038], ["O", 0.3259, 0.1709, 0.6421], ["O", 0.2983, 0.6501, 0.8475], ["Dy", 0.8127, 0.6946, 0.7395], ["O", 0.5378, 0.2659, 0.7915], ["O", 0.6507, 0.8171, 0.9639], ["Dy", 0.145, 0.1374, 0.8641], ["O", 0.6862, 0.958, 0.9102], ["Dy", 0.6948, 0.0167, 0.7417], ["Dy", 0.8259, 0.7121, 0.861], ["Dy", 0.6556, 0.4935, 0.6734], ["O", 0.9977, 0.5002, 0.6433], ["O", 0.0013, 0.9704, 0.6417], ["Dy", 0.6618, 0.5054, 0.9354], ["O", 0.8206, 0.6539, 0.6415], ["O", 0.332, 0.1835, 0.9644], ["O", 0.5026, 0.9867, 0.644], ["O", 0.3217, 0.3102, 0.7513], ["Dy", 0.8402, 0.8851, 0.9371], ["O", 0.8255, 0.7174, 0.7976], ["O", 0.5184, 0.0517, 0.8488], ["O", 0.7737, 0.2425, 0.8841], ["O", 0.8444, 0.1658, 0.6434], ["Dy", 0.8118, 0.4876, 0.805], ["O", 0.2406, 0.8073, 0.6966], ["Dy", 0.5689, 0.2663, 0.8667], ["O", 0.7145, 0.4827, 0.8488], ["Dy", 0.3453, 0.3151, 0.8008], ["Dy", 0.1287, 0.6453, 0.9376], ["O", 0.0256, 0.3789, 0.6997], ["O", 0.167, 0.8371, 0.9625], ["Dy", 0.3784, 0.5102, 0.8632], ["Dy", 0.0721, 0.8616, 0.8034], ["O", 0.8097, 0.4915, 0.7571], ["O", 0.601, 0.5176, 0.7232], ["O", 0.3346, 0.672, 0.641], ["Dy", 0.3635, 0.0311, 0.6704], ["Dy", 0.3187, 0.0248, 0.934], ["O", 0.4944, 0.493, 0.6434], ["O", 0.8815, 0.8399, 0.7017], ["O", 0.436, 0.5568, 0.7952], ["O", 0.054, 0.5797, 0.8905], ["O", 0.2049, 0.1062, 0.9065], ["Dy", 0.2932, 0.3289, 0.9323], ["O", 0.832, 0.1522, 0.9634], ["O", 0.6677, 0.7808, 0.8497], ["O", 0.1258, 0.1337, 0.6966], ["Dy", 0.2563, 0.821, 0.7455], ["O", 0.1688, 0.3447, 0.643], ["O", 0.7968, 0.7046, 0.9063], ["Dy", 0.4997, 0.0416, 0.8003], ["O", 0.3743, 0.577, 0.696], ["O", 0.2017, 0.594, 0.7551], ["Dy", 0.9516, 0.3933, 0.7438], ["O", 0.4764, 0.2518, 0.6945], ["O", 0.1627, 0.3407, 0.9638], ["Dy", 0.6978, 0.1798, 0.9341], ["O", 0.0666, 0.892, 0.8529], ["O", 0.9404, 0.3731, 0.7959], ["O", 0.5327, 0.2638, 0.9126], ["O", 0.1764, 0.348, 0.8874], ["O", 0.4923, 0.4882, 0.9634], ["Dy", 0.429, 0.5554, 0.7416], ["O", 0.7394, 0.2423, 0.7246], ["O", 0.6897, 0.8388, 0.6421], ["O", 0.0138, 0.0041, 0.9645]]}, "definitions": "The barrier for holes is the channel's valence edge less the insulator's, and that for electrons is the insulator's conduction edge less the channel's. By our own rule, the glass's valence edge passes over one filled level for every 20 anions, which in oxides usually puts it 0.2 to 0.7 eV under the highest, and with nitrogen can put it further. Its conduction edge passes over up to as many empty levels that are spread over fewer than ten atoms.", "notes_on_the_results": {"caveats": ["Half or more of this design's stacks partly crystallised, so its mean barriers aren't those of a wholly amorphous insulator."]}, "run_times": ["r²SCAN and HSE06 on the channel's crystal in our DFT code (8 atoms): 8 s on 16 vCPUs (Intel Xeon).", "melt, quench and vibrations of the glass with PET-MAD, 6 runs (95 atoms): 777 to 1,627 s each on 4 vCPUs (Intel Xeon).", "r²SCAN relaxation of the glass in our DFT code, 6 runs (95 atoms): 201 to 545 s each on 16 vCPUs (AMD EPYC, Intel Xeon).", "levels of the glass in our DFT code, once with HSE06 and twice with dielectric-dependent PBE0, 6 runs (95 atoms): 200 to 329 s each on 16 vCPUs (AMD EPYC).", "melt and quench of the insulator on the channel with PET-MAD, 10 runs (270 atoms): 883 to 2,209 s each on 16 vCPUs (AMD EPYC, Intel Xeon).", "r²SCAN relaxation of the stack in our DFT code, 10 runs (366 atoms): 248 to 1,068 s each on 16 vCPUs (AMD EPYC, Intel Xeon)."]}